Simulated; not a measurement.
{"formula": "Sc3Co2Ru", "space_group": "P4/mmm", "property": "optical response and colour of a metal", "method": {"name": "r²SCAN", "program": "dft", "known_error": "In our tests on 21 metals, its reflectance near 633 nm missed the measured one by 4 percentage points in the median, but by 19 to 28 in copper, TiN and AuAl₂, and in an earlier test by 38 in VN."}, "notes": ["The spectrum is that of independent particles, without local fields or spin–orbit coupling. The free electrons' damping isn't calculated, but taken as 0.1 eV. The transitions between bands are smeared by 0.1 eV, and their lifetimes, which would smooth peaks and dips, are left out.", "A reflectance is a flat surface's at normal incidence, and the colour is that of its mirror reflection in daylight. They and ε are means over polarisations. The film is free-standing and has that mean ε, and the sunlight is AM1.5G. The sphere is far smaller than the wavelength, and a value for a range is a mean over photon energy. The dip is the lowest clear local minimum from 390 to 750 nm, and its place is only rough.", "These are the figures of the magnetic order that is given, and can change much with that order. The plasma energy and colour can be far off if the moments are false.", "The lowest plasmon is taken as the first energy at which ε₁ rises through zero with an ε₂ under 2, or under 5 if that zero is sharp. The strongest peak of energy loss can lie far higher. Over 8 eV ε₁ often grazes zero, so the plasmon can be many eV wide, and another zero could have counted. Its energy hasn't been tested against measurement.", "The remaining notes are on the crystal's structure and ground state.", "r²SCAN puts the magnetic metals Cr, Fe and Co too low in energy beside many of their compounds, so one that has been made can seem unstable, most of all where that element is among its competing phases.", "r²SCAN can give a metal moments that are too large, or that the real one lacks, and can choose the wrong order."], "values": {"unscreened_plasma_energy_of_free_electrons_eV": 3.64, "least_unscreened_plasma_energy_over_polarisations_eV": 2.65, "polarisation_of_plasmon_and_onset": "across c", "lowest_plasmon_eV": 12.7, "interband_onset_eV": null, "reflectance_percent": {"450 nm": 48, "550 nm": 47, "633 nm": 44, "650 nm": 45}, "permittivity_at_633_nm": {"ε1": 5.4, "ε2": 15}, "dip_in_reflectance": {"wavelength_nm": 620, "reflectance_percent": 44}, "interband_ε2": {"0.5 eV": 24, "0.75 eV": 38, "1 eV": 40, "1.25 eV": 29, "1.5 eV": 19, "2 eV": 15, "3 eV": 15, "5 eV": 13}, "colour_CIELAB": {"L*": 74, "a*": -3, "b*": -2, "C*": 3}, "sunlight_absorbed_by_an_opaque_piece_percent": 47, "daylight_through_a_10_nm_film_percent": 26, "width_of_hyperbolic_range_eV": 0.0, "absorption_of_a_small_sphere_in_water_um2_per_um3": {"400 to 700 nm": 13, "700 to 1350 nm": 6.1}, "mean_interband_ε2_from_800_to_2500_nm": 31}, "structure": {"cell": {"a": 3.182, "c": 9.357}, "sites": [["Sc", "1a", 0, 0, 0], ["Sc", "2g", 0, 0, 0.3315], ["Co", "2h", 0.5, 0.5, 0.1625], ["Ru", "1d", 0.5, 0.5, 0.5]], "relaxed_in": "r²SCAN", "starting_structure": "a calculated one from the Alexandria database"}, "ground_state": {"method": "r²SCAN", "program": "dft", "energy_above_hull_meV_per_atom": 9, "magnetic_order": "antiferromagnetic"}, "notes_on_the_results": {"notes": ["The free electrons' plasma energy is 3.64 eV (4.1 across c and 2.6 along c). The plasmon is given for light polarised across c, where the crystal conducts best. That polarisation's ε₁ first rises through zero at 0.70 eV, but with an ε₂ of 34 that is too damped to count as a plasmon. The lowest zero that is sharp, or has little loss, is the plasmon at 12.70 eV.", "Up to 8 eV, the mean ε₂ of the transitions between bands has local peaks of 40 at 1.0 eV and 20 at 2.5 eV. For light polarised across c, the ε₂ of the transitions between bands is already over 1 at 0.3 eV, the lowest energy that is looked at, so no onset is given. A clear window, in which it stays under 1 just above the plasmon, is looked for only where the plasmon lies under 5 eV.", "The absorption of a small sphere of it in water has no strong, clear peak between 0.5 and 5 eV, but rises to 41 μm² per μm³ by 5 eV. The sphere's plasmon needs ε₁ near −3.5 and a small ε₂.", "From 1.48 eV to 1.84 eV, ε₁ is negative for one polarisation and positive for another, and that is the widest of several such stretches. But to count as hyperbolic it has to be larger in size than ε₂ in both, and no such range is 0.05 eV wide. Within that stretch it comes nearest at 1.65 eV, where ε is 3.9 + 15i across c and −4.7 + 19i along c."]}, "run_times": {"this_property": ["r²SCAN single point with independent-particle optics (12 atoms, 484 k-points, 242-point k-mesh for the optics, 202 bands, k·p interpolation between the k-points, spin-polarised): 1.9 min on 16 vCPUs (AMD EPYC)."]}}